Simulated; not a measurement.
{"title": "On amorphous ZrF₄, SiHCl(CH₃)₂ hands one Cl to one Zr atom, and leaves with one of the surface's halogen atoms", "sort": "barrier of a ligand exchange", "process": "A model of a step in thermal atomic layer etching. Materials and reagents are varied systematically, so this pair needn't be a known or workable etch.", "equation": "F* + SiHCl(CH₃)₂ → Cl* + SiHF(CH₃)₂", "notation": "A star marks what is bound to the surface. Each gas is the one written molecule, though some would condense or form dimers, as those of Al and Ga do strongly.", "surface": "amorphous ZrF₄. The reacting atom is one of the top Zr atoms, chosen for its low coordination. It starts with 6 F as neighbours, of which 1 F is terminal. Only paths that hand the ligand to that atom were searched.", "series": [{"series": "On fluorides and fluorinated surfaces, SiHCl(CH₃)₂ hands one Cl to a metal atom, and leaves with one of the surface's halogen atoms", "what_changes": "the surface", "here": "amorphous ZrF₄"}, {"series": "On surfaces of ZrF₄, SiHCl(CH₃)₂ hands one Cl to a metal atom, and leaves with one of the surface's halogen atoms", "what_changes": "the face or the site", "here": "amorphous ZrF₄"}, {"series": "On amorphous ZrF₄, a reagent hands one Cl to one Zr atom, and leaves with one of the surface's halogen atoms", "what_changes": "the reagent", "here": "SiHCl(CH₃)₂"}, {"series": "On amorphous ZrF₄, a compound of Si hands one Cl to one Zr atom, and leaves with one of the surface's halogen atoms", "what_changes": "the ligands that stay", "here": "SiHCl(CH₃)₂"}], "method": {"slab": "The slab is the lowest of 16 melts that were quenched within about 25 ps by the learned potential PET-MAD with D3(BJ). Both its sides were relaxed in r²SCAN+rVV10 before its lowest atoms were held. For this record DFT relaxed all but the 29 held atoms of the slab's 105 (Zr₂₁F₈₄), in a periodic cell of 11.80 by 11.80 Å at 90° (1.39 nm²) that is 27.5 Å high.", "dft": "Plane-wave PAW DFT, with a cutoff of 570 eV (around which the plane waves fade out), the Γ point alone, Gaussian smearing of 0.02 eV and a dipole correction. Each gas is one molecule in a box, at the same cutoff. Structures were converged on r²SCAN+rVV10's own forces, to 0.03 eV/Å unless a doubt says otherwise, by our optimiser, in which a learned potential only chooses the next point. Each energy is then a single point with a search for lower electronic states, magnetic ones included. The values in HSE06-D3(BJ), rev-vdW-DF2, RPBE and ωB97M-V are such single points on r²SCAN+rVV10's structures, and not those methods' own minima or saddles. RPBE has no dispersion term, so can put a state that dispersion binds, as it does a large adsorbed molecule, far too high.", "search": "Paths were searched with the potential PET-MAD (PET-MAD-S 1.6, learned from r²SCAN without spin), with D3(BJ) added. From 15 choices of reacting atoms it relaxed 279 poses with the bonds half made, tried to climb from 51 of them to saddles, and drove the bonds from 20 other starts, and found 31 paths, repeats included. The choices were of these sorts: Si goes to a terminal F of the same Zr atom; Si goes to a bridging F of the same Zr atom; Si goes to a terminal F that isn't bonded to that Zr atom. 4 of the lowest paths were then tried in DFT. The record gives one that runs downhill from the gas if there is one, and otherwise the lowest, preferring those without side reactions. Each saddle has a negative curvature in DFT, and was followed down on both sides. A lower path, or another reaction altogether, may exist. Any barrier between the gas and the path's start wasn't searched for in DFT. Where a path's products lie above its saddle, it was ranked mostly by their energy in the potential. The potential also searched for deeper bound states, from about 30 starts in which the ligand had already passed. In r²SCAN+rVV10, none had a rise to the products over 0.1 eV above the path's largest.", "zero_point_terms": "They are harmonic, from the vibrations of 18 atoms at and around the reacting bonds, with all the others held.", "warnings": "The optimiser's points go through the program's interface for dynamics, which can warn of a trajectory's energy whenever the search jumps to an unrelated structure. A real change of electronic state at a given structure shows against its single point, and is then listed as a doubt."}, "known_errors": ["This sort missed our check against the temperatures at which chlorosilanes begin to exchange Cl for F on fluoride powders, which tests only an order. Over 14 cases, the path's highest point over the free reagent in r²SCAN+rVV10 put 16 of 22 like pairs (73%) in the measured order, where the mark was 75% and chance gives 50%. No other reagent or sort of surface was tested. Si(CH₃)₄, which doesn't react, lay above SiCl₄ on 5 of the 5 fluorides that have both values, where the mark was 5 of 6. No single step's measured barrier was found.", "A search with twice the effort and another seed led DFT to a highest saddle or a product over 0.1 eV lower in 8 of 28 repeated cases (by up to 1.19 eV), and to another sort of outcome in 3. On bare oxides alone, it found a lower one in 4 of 7. A finer k-mesh changed 14 cases' energies by 0.003 eV on average (0.4% of their mean size), and by at most 0.01.", "Molecules and crystals passed our check of the changes between like cases, against measured or tabulated enthalpies, which include the vibrations that these energies lack. r²SCAN+rVV10's mean errors, with their shares of the enthalpies' mean size, were 0.17 eV (5%) for 19 sublimations of halides, 0.10 eV (9%) for 13 gaseous dimers and adducts, 0.31 eV (33%) for 9 gas reactions that each exchange two to four F for Cl (half of it from InF₃ alone) and 0.33 eV (35%) for 4 reactions that form gaseous acetylacetonates. In the first two groups its values mostly lie above the enthalpies. On r²SCAN+rVV10's structures the four shares were 4, 8, 50 and 52% in HSE06-D3(BJ); 11, 10, 39 and 46% in rev-vdW-DF2; 43, 42, 41 and 53% in RPBE; 4, 5, 35 and 24% in ωB97M-V.", "Energies are electronic ones, extrapolated to no smearing, with no zero-point, thermal or entropy terms and no spin–orbit coupling. They hold for this slab and coverage, and the slab's size wasn't varied for this case."], "doubts": ["An amorphous surface has many unlike sites, and this is one site of one small model."], "reacting_bonds": {"site_and_mechanism": "Si goes to a terminal F of the same Zr atom", "bonds_to_form": ["Cl108–Zr91", "Si106–F26"], "bonds_to_break": ["Si106–Cl108"], "bonds_free_to_break_or_stay": ["F26–Zr91"]}, "outcome": "One saddle was found on the path.", "values": [{"quantity": "barrier", "definition": "The energy of the saddle less that of the adsorbed complex. The path itself starts 0.14 eV above the latter, and no barrier between those two was calculated.", "eV": {"r²SCAN+rVV10": 0.74, "HSE06-D3(BJ)": 0.82, "rev-vdW-DF2": 0.71, "RPBE": 0.5, "ωB97M-V": 0.78}, "agreement": "The slab's 4 methods with dispersion span 0.11 eV, or 15% of r²SCAN+rVV10's value.", "zero_point_term_to_add_eV": {"r²SCAN+rVV10": 0.0}}, {"quantity": "saddle's energy from the gas", "definition": "The energy of the saddle less that of the reactants apart. It's negative where the saddle lies below the gas's level.", "eV": {"r²SCAN+rVV10": 0.01, "HSE06-D3(BJ)": 0.06, "rev-vdW-DF2": 0.15, "RPBE": 0.93, "ωB97M-V": 0.03}, "agreement": "The slab's 4 methods with dispersion agree on the sign, and span 0.14 eV.", "zero_point_term_to_add_eV": {"r²SCAN+rVV10": 0.04}}, {"quantity": "reverse barrier", "definition": "The energy of the saddle less that of the path's end.", "eV": {"r²SCAN+rVV10": 0.89, "HSE06-D3(BJ)": 0.89, "rev-vdW-DF2": 0.8, "RPBE": 0.65, "ωB97M-V": 0.9}, "agreement": "The slab's 4 methods with dispersion span 0.10 eV, or 11% of r²SCAN+rVV10's value.", "zero_point_term_to_add_eV": {"r²SCAN+rVV10": 0.0}}, {"quantity": "largest rise", "definition": "Each method's own largest rise from one state to a later one, between the reactants and the products, among the states that it calculated. In r²SCAN+rVV10 it's from the path's end to the products apart.", "eV": {"r²SCAN+rVV10": 0.75, "HSE06-D3(BJ)": 0.82, "rev-vdW-DF2": 0.71, "RPBE": 0.93, "ωB97M-V": 0.78}, "agreement": "The slab's 4 methods with dispersion span 0.11 eV, or 15% of r²SCAN+rVV10's value.", "zero_point_term_to_add_eV": {"r²SCAN+rVV10": -0.04}}, {"quantity": "adsorption energy", "definition": "The energy of the adsorbed complex less that of the reactants apart. It's negative where the gas binds, before it reacts. Only places near the reacting sites were searched.", "eV": {"r²SCAN+rVV10": -0.73, "HSE06-D3(BJ)": -0.76, "rev-vdW-DF2": -0.56, "RPBE": 0.43, "ωB97M-V": -0.75}, "agreement": "The slab's 4 methods with dispersion agree on the sign, and span 0.20 eV, or 27% of r²SCAN+rVV10's value. RPBE, without dispersion, has the opposite sign to r²SCAN+rVV10.", "zero_point_term_to_add_eV": {"r²SCAN+rVV10": 0.03}}, {"quantity": "reaction energy", "definition": "The energy of the products apart less that of the reactants apart. It's negative where the step releases energy. The surface after was relaxed from this path's end, and may not be in its lowest form.", "eV": {"r²SCAN+rVV10": -0.14, "HSE06-D3(BJ)": -0.12, "rev-vdW-DF2": -0.08, "RPBE": 0.01, "ωB97M-V": -0.1}, "agreement": "The slab's 4 methods with dispersion agree on the sign, and span 0.06 eV, or 43% of r²SCAN+rVV10's value.", "zero_point_term_to_add_eV": {"r²SCAN+rVV10": 0.0}}, {"quantity": "reaction energy before anything leaves", "definition": "The energy of the path's end less that of the reactants apart.", "eV": {"r²SCAN+rVV10": -0.88, "HSE06-D3(BJ)": -0.83, "rev-vdW-DF2": -0.65, "RPBE": 0.27, "ωB97M-V": -0.88}, "agreement": "The slab's 4 methods with dispersion agree on the sign, and span 0.23 eV, or 26% of r²SCAN+rVV10's value. RPBE, without dispersion, has the opposite sign to r²SCAN+rVV10.", "zero_point_term_to_add_eV": {"r²SCAN+rVV10": 0.04}}, {"quantity": "desorption energy of what leaves", "definition": "The energy of the products apart less that of the path's end. It includes the surface's relaxation afterwards, and no barrier to it was searched for.", "eV": {"r²SCAN+rVV10": 0.75, "HSE06-D3(BJ)": 0.71, "rev-vdW-DF2": 0.56, "RPBE": -0.26, "ωB97M-V": 0.78}, "agreement": "The slab's 4 methods with dispersion agree on the sign, and span 0.22 eV, or 29% of r²SCAN+rVV10's value. RPBE, without dispersion, has the opposite sign to r²SCAN+rVV10.", "zero_point_term_to_add_eV": {"r²SCAN+rVV10": -0.04}}], "rate_constants": {"about": "log₁₀ of rates in s⁻¹ over one saddle at one site, by harmonic transition-state theory. Each takes its method's energies, and r²SCAN+rVV10's quantum vibrations of the atoms that the zero-point terms cover, with those under 50 cm⁻¹ raised to that. The spread is that of the methods with dispersion. It isn't the whole error, since tunnelling, other paths, anharmonic motion and the other atoms' entropy are left out. None is given where a barrier is too low for the theory, or from a molecule that the method binds by under 3kT. They haven't been checked against measurements, and aren't rates of growth or etching.", "tables": [{"of": "From the gas over the saddle. It's for a free site and an ideal gas at 1 Torr, and holds while adsorbed molecules mostly desorb again. None is given where they would mostly fill the site.", "rates": [{"celsius": 150, "log10_per_second": {"r²SCAN+rVV10": -0.9, "HSE06-D3(BJ)": -1.4, "rev-vdW-DF2": -2.6, "RPBE": -11.8, "ωB97M-V": -1.1}, "spread_in_decades": 1.7}, {"celsius": 250, "log10_per_second": {"r²SCAN+rVV10": -0.7, "HSE06-D3(BJ)": -1.1, "rev-vdW-DF2": -2.0, "RPBE": -9.5, "ωB97M-V": -0.8}, "spread_in_decades": 1.3}, {"celsius": 350, "log10_per_second": {"r²SCAN+rVV10": -0.5, "HSE06-D3(BJ)": -0.9, "rev-vdW-DF2": -1.6, "RPBE": -7.9, "ωB97M-V": -0.6}, "spread_in_decades": 1.1}]}, {"of": "From the adsorbed complex over the saddle. The molecule can desorb instead, so this doesn't rank gases by how readily they react.", "rates": [{"celsius": 150, "log10_per_second": {"r²SCAN+rVV10": 3.3, "HSE06-D3(BJ)": 2.5, "rev-vdW-DF2": 3.7, "RPBE": null, "ωB97M-V": 2.9}, "spread_in_decades": 1.2}, {"celsius": 250, "log10_per_second": {"r²SCAN+rVV10": 5.0, "HSE06-D3(BJ)": 4.3, "rev-vdW-DF2": 5.3, "RPBE": null, "ωB97M-V": 4.7}, "spread_in_decades": 1.0}, {"celsius": 350, "log10_per_second": {"r²SCAN+rVV10": 6.2, "HSE06-D3(BJ)": 5.6, "rev-vdW-DF2": 6.4, "RPBE": null, "ωB97M-V": 5.9}, "spread_in_decades": 0.8}]}, {"of": "Backwards from the path's end over the saddle. The molecule can desorb instead, so this doesn't rank gases by how readily they react.", "rates": [{"celsius": 150, "log10_per_second": {"r²SCAN+rVV10": 1.6, "HSE06-D3(BJ)": 1.6, "rev-vdW-DF2": 2.7, "RPBE": null, "ωB97M-V": 1.5}, "spread_in_decades": 1.2}, {"celsius": 250, "log10_per_second": {"r²SCAN+rVV10": 3.6, "HSE06-D3(BJ)": 3.6, "rev-vdW-DF2": 4.5, "RPBE": null, "ωB97M-V": 3.5}, "spread_in_decades": 1.0}, {"celsius": 350, "log10_per_second": {"r²SCAN+rVV10": 5.0, "HSE06-D3(BJ)": 5.0, "rev-vdW-DF2": 5.7, "RPBE": null, "ωB97M-V": 4.9}, "spread_in_decades": 0.8}]}]}, "states": {"about": "All of these are r²SCAN+rVV10's, unless a key names another method. An atom's number is its place in the cell, and a bonded neighbour is any atom within about 1.3 times the sum of the covalent radii, which at a saddle can be a mere contact. Energies count from the surface before the step, with any arriving gas far away. An imaginary wavenumber is from DFT's curvature along a direction that the optimiser's model gave, so its size is a lower limit. A slab's gap and edges are those of the whole thin slab at its k-points, surface states and underside included, so they aren't the material's own. Where a molecule has no bound empty level, its LUMO is a state of its box. The dipole is the whole cell's, and is positive where its positive end is on top.", "in_order": [{"state": "the surface before the step", "is": "a minimum", "lengths_Å": {"F26–Zr91": 1.87}, "bonded_neighbours_Å": {"F26": "Zr91 1.87", "Zr91": "F26 1.87, F61 2.02, F31 2.03, F56 2.04, F35 2.05, F71 2.12"}, "bader_charges_e": {"F26": -0.65, "Zr91": 2.89}, "gap_eV": {"r²SCAN+rVV10": 5.57, "HSE06-D3(BJ)": 7.06}, "band_edges_from_the_vacuum_eV": {"r²SCAN+rVV10": {"highest_filled": -10.66, "lowest_empty": -5.09}, "HSE06-D3(BJ)": {"highest_filled": -11.84, "lowest_empty": -4.78}}, "dipole_e_Å": -0.31}, {"state": "the arriving gas", "is": "a molecule of SiC₂H₇Cl", "lengths_Å": {"Si106–Cl108": 2.07}, "bonded_neighbours_Å": {"Si106": "H107 1.48, C109 1.86, C113 1.86, Cl108 2.07", "Cl108": "Si106 2.07"}, "bader_charges_e": {"Si106": 2.92, "Cl108": -0.8}, "homo_lumo_gap_eV": {"r²SCAN+rVV10": 7.35, "HSE06-D3(BJ)": 7.63}}, {"state": "the adsorbed complex", "is": "a minimum off the path, the lowest that was found with the gas whole, which may lie at another site", "energy_eV": -0.73, "lengths_Å": {"Si106–Cl108": 2.11, "Cl108–Zr91": 3.2, "H107–Zr87": 2.6}, "bonded_neighbours_Å": {"Zr87": "F84 1.94, F42 2.01, F65 2.10, F38 2.10, F53 2.12, F19 2.16, F36 2.23", "Zr91": "F26 1.88, F56 2.03, F61 2.04, F35 2.05, F31 2.06, F71 2.13", "Si106": "H107 1.50, C113 1.84, C109 1.84, Cl108 2.11", "H107": "Si106 1.50", "Cl108": "Si106 2.11"}, "bader_charges_e": {"Zr87": 2.91, "Zr91": 2.89, "Si106": 2.9, "H107": -0.7, "Cl108": -0.78, "sum over the atoms from the gas": 0.1}, "gap_eV": {"r²SCAN+rVV10": 3.67, "HSE06-D3(BJ)": 4.61}, "dipole_e_Å": 0.13}, {"state": "the path's start", "is": "a minimum", "energy_eV": -0.6, "lengths_Å": {"Cl108–Zr91": 2.77, "Si106–F26": 3.12, "Si106–Cl108": 2.15, "F26–Zr91": 1.9}}, {"state": "the saddle", "is": "a saddle", "energy_eV": 0.01, "lengths_Å": {"Cl108–Zr91": 2.49, "Si106–F26": 1.94, "Si106–Cl108": 2.52, "F26–Zr91": 2.06}, "angles_deg": {"Si106–Cl108–Zr91": 90, "F26–Zr91–Cl108": 70, "Cl108–Si106–F26": 71, "Zr91–F26–Si106": 126}, "imaginary_wavenumber_per_cm": 169, "bonded_neighbours_Å": {"F26": "Si106 1.94, Zr91 2.06", "Zr91": "F61 2.01, F56 2.03, F26 2.06, F31 2.09, F71 2.10, F35 2.11, Cl108 2.49", "Si106": "H107 1.49, C113 1.85, C109 1.85, F26 1.94, Cl108 2.52", "Cl108": "Zr91 2.49, Si106 2.52"}, "bader_charges_e": {"F26": -0.81, "Zr91": 2.85, "Si106": 2.91, "Cl108": -0.64}, "gap_eV": {"r²SCAN+rVV10": 3.47, "HSE06-D3(BJ)": 4.43}, "dipole_e_Å": 0.35}, {"state": "the path's end", "is": "a minimum", "energy_eV": -0.88, "lengths_Å": {"Cl108–Zr91": 2.36, "Si106–F26": 1.68, "Si106–Cl108": 3.89, "F26–Zr91": 2.26}, "bonded_neighbours_Å": {"F26": "Si106 1.68, Zr91 2.26", "Zr91": "F56 2.04, F61 2.05, F35 2.08, F31 2.09, F71 2.13, F26 2.26, Cl108 2.36", "Si106": "H107 1.48, F26 1.68, C113 1.84, C109 1.84", "Cl108": "Zr91 2.36"}, "bader_charges_e": {"F26": -0.87, "Zr91": 2.82, "Si106": 3.0, "Cl108": -0.59}, "gap_eV": {"r²SCAN+rVV10": 4.14, "HSE06-D3(BJ)": 5.15}, "dipole_e_Å": 0.35}, {"state": "the surface after the step", "is": "a minimum", "lengths_Å": {"Cl108–Zr91": 2.32}, "bonded_neighbours_Å": {"Zr91": "F61 2.02, F31 2.03, F56 2.04, F35 2.05, F71 2.11, Cl108 2.32", "Cl108": "Zr91 2.32"}, "bader_charges_e": {"Zr91": 2.79, "Cl108": -0.57}, "gap_eV": {"r²SCAN+rVV10": 4.59, "HSE06-D3(BJ)": 5.58}, "band_edges_from_the_vacuum_eV": {"r²SCAN+rVV10": {"highest_filled": -9.61, "lowest_empty": -5.02}, "HSE06-D3(BJ)": {"highest_filled": -10.29, "lowest_empty": -4.71}}, "dipole_e_Å": -0.25}, {"state": "the leaving gas", "is": "a molecule of SiC₂H₇F", "lengths_Å": {"Si106–F26": 1.61}, "bonded_neighbours_Å": {"F26": "Si106 1.61", "Si106": "H107 1.49, F26 1.61, C109 1.85, C113 1.85"}, "bader_charges_e": {"F26": -0.88, "Si106": 3.03}, "homo_lumo_gap_eV": {"r²SCAN+rVV10": 7.64, "HSE06-D3(BJ)": 7.98}}]}, "structures": {"about": "Positions in Å of the reacting groups and the atoms that hold them, with the vacuum along +z. The minima and saddles are r²SCAN+rVV10's. The slab is periodic in its plane, so two bonded atoms may be printed a cell apart.", "the path's start": "F26 12.88 5.95 17.39; F31 10.20 5.31 15.08; F35 14.19 5.18 15.24; F56 12.14 7.40 15.33; F61 12.38 3.40 15.28; F71 12.34 5.53 13.62; Zr91 12.17 5.38 15.72; Si106 11.78 3.87 19.44; H107 11.00 2.81 20.11; Cl108 10.66 4.05 17.62; C109 11.63 5.49 20.32; H110 12.15 6.28 19.78; H111 10.59 5.77 20.45; H112 12.08 5.40 21.31; C113 13.50 3.32 19.05; H114 14.00 3.08 19.99; H115 13.50 2.43 18.43; H116 14.08 4.11 18.56", "the saddle": "F26 13.37 5.80 17.34; F31 10.22 5.18 15.03; F35 14.19 5.19 15.09; F56 12.17 7.38 15.39; F61 12.39 3.39 15.46; F71 12.27 5.48 13.62; Zr91 12.19 5.38 15.71; Si106 12.99 5.28 19.17; H107 11.97 5.00 20.21; Cl108 10.88 5.06 17.81; C109 13.77 6.87 19.70; H110 14.72 7.06 19.20; H111 13.10 7.71 19.50; H112 13.94 6.84 20.78; C113 14.01 3.75 18.96; H114 14.24 3.34 19.94; H115 13.47 2.98 18.41; H116 14.94 3.95 18.43", "the path's end": "F26 13.53 6.52 17.17; F31 10.24 5.25 15.05; F35 14.21 5.12 15.24; F56 12.07 7.39 15.34; F61 12.36 3.43 15.20; F71 12.34 5.54 13.61; Zr91 12.21 5.40 15.73; Si106 14.67 6.60 18.42; H107 13.94 7.37 19.45; Cl108 11.33 4.71 17.80; C109 16.08 7.52 17.69; H110 16.54 6.96 16.87; H111 15.78 8.51 17.33; H112 16.86 7.68 18.44; C113 14.99 4.86 18.92; H114 15.69 4.85 19.77; H115 14.08 4.36 19.24; H116 15.45 4.29 18.11"}, "run_times": ["search for a molecule's low forms with the learned potential OrbMol-v2, 2 runs (11 atoms): 16 s each on 8 vCPUs (AMD EPYC).", "search for the step's paths with the learned potential PET-MAD and D3(BJ) (116 atoms): 4,497 s on 16 vCPUs (Intel Xeon).", "r²SCAN+rVV10 relaxation, with the learned potential PET-MAD choosing the steps, 12 runs (105 to 116 atoms): 55 to 314 s each on 16 vCPUs (AMD EPYC, Intel Xeon).", "r²SCAN+rVV10 single point, with a search for lower electronic states, 15 runs (105 to 116 atoms): 83 to 310 s each on 16 vCPUs (AMD EPYC, AMD EPYC 9755, Intel Xeon, Intel Xeon 6975P-C).", "r²SCAN+rVV10 relaxation of a molecule in the DFT code, with the learned potential PET-MAD choosing the steps, 3 runs (11 atoms): 23 to 65 s each on 8 vCPUs (AMD EPYC, Intel Xeon).", "r²SCAN+rVV10 single point of a molecule in the DFT code, with a search for lower electronic states, 5 runs (11 atoms): 29 to 40 s each on 8 vCPUs (AMD EPYC, AMD EPYC 9755).", "r²SCAN+rVV10 search for saddles and their ends in the DFT code, with the learned potential PET-MAD choosing the steps (116 atoms): 2,120 s on 16 vCPUs (Intel Xeon).", "rev-vdW-DF2 single point of a molecule in the DFT code, with a search for lower electronic states, 4 runs (11 atoms): 20 to 32 s each on 8 vCPUs (AMD EPYC).", "RPBE single point of a molecule in the DFT code, with a search for lower electronic states, 4 runs (11 atoms): 12 to 35 s each on 8 vCPUs (AMD EPYC, Intel Xeon).", "HSE06-D3(BJ) single point of a molecule in the DFT code, with a search for lower electronic states, 4 runs (11 atoms): 26 to 37 s each on 8 vCPUs (AMD EPYC).", "ωB97M-V single point of a molecule in the DFT code, with a search for lower electronic states, 2 runs (11 atoms): 90 to 177 s each on 8 vCPUs (AMD EPYC, AMD EPYC 9755).", "rev-vdW-DF2 single point, with a search for lower electronic states, 3 runs (105 atoms): 73 to 114 s each on 16 vCPUs (AMD EPYC, Intel Xeon).", "RPBE single point, with a search for lower electronic states, 3 runs (105 atoms): 38 to 66 s each on 16 vCPUs (AMD EPYC, Intel Xeon).", "HSE06-D3(BJ) single point, with a search for lower electronic states, 3 runs (105 atoms): 17 to 22 s each on one H100.", "ωB97M-V single point, with a search for lower electronic states (105 atoms): 3,645 s on 16 vCPUs (Intel Xeon).", "rev-vdW-DF2 single points on 4 structures in the DFT code, with a search for lower electronic states (116 atoms): 323 s on 16 vCPUs (AMD EPYC).", "RPBE single points on 4 structures in the DFT code, with a search for lower electronic states (116 atoms): 193 s on 16 vCPUs (AMD EPYC).", "HSE06-D3(BJ) single points on 4 structures in the DFT code, with a search for lower electronic states (116 atoms): 70 s on one H100.", "ωB97M-V single points on 4 structures in the DFT code, with a search for lower electronic states (116 atoms): 174 s on one H100.", "r²SCAN+rVV10 force constants by finite differences in the DFT code, 5 runs (105 to 116 atoms): 615 to 2,041 s each on 16 vCPUs (AMD EPYC, Intel Xeon).", "r²SCAN+rVV10 force constants by finite differences in the DFT code, 2 runs (11 atoms): 246 to 305 s each on 8 vCPUs (AMD EPYC).", "search for bound states with the learned potential PET-MAD and D3(BJ) (116 atoms): 312 s on 16 vCPUs (AMD EPYC).", "ωB97M-V single point, with a search for lower electronic states, 2 runs (105 atoms): 43 to 52 s each on one H100.", "search for low forms with the learned potential PET-MAD and D3(BJ) (105 atoms): 973 s on 16 vCPUs (AMD EPYC).", "r²SCAN+rVV10 relaxation of a molecule in the DFT code, with the learned potential OrbMol-v2 choosing the steps, 2 runs (11 atoms): 19 to 21 s each on 16 vCPUs (AMD EPYC).", "a run of the DFT code that needed more memory, 2 runs (11 atoms): 24 to 42 s each on 8 vCPUs (AMD EPYC).", "ωB97M-V single point of a molecule in the DFT code, with a search for lower electronic states (11 atoms): 19 s on one H100.", "ωB97M-V single point of a molecule in the DFT code, with a search for lower electronic states (11 atoms): 17 s on one H200."]}